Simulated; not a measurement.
{"formula": "Cs2KScSb2", "space_group": "Ibam", "property": "relaxed structure and formation energy", "method": {"name": "r²SCAN+rVV10", "program": "dft"}, "notes": ["A learned potential took the relaxation's first steps, and DFT finished it. No distortion of lower symmetry was looked for, except any that an order of spins or orbitals brings, so the crystal may be unstable against one.", "The values with spin–orbit coupling rest on a further run, with no atom moved. All the others leave it out.", "The hull is built from a list of measured and predicted phases of these elements, in the same method. Most of those were relaxed by a learned potential and then loosely by DFT, which in a few left the potential's cell as it was.", "In our tests the cohesive energies of 22 transition metals missed by 0.4 eV per atom on average, and a compound carries its elements' errors in proportion.", "The formation energy is relative to bcc Cs, bcc K, hcp Sc (ferromagnetic in r²SCAN+rVV10, unlike the real metal; the moments lower that metal by about 40 meV per Sc atom) and rhombohedral Sb.", "Our list of phases has no other structure of this formula, so none was compared.", "The gap in r²SCAN+rVV10 is typically 20 to 30% too narrow, by our tests."], "values": {"formation_energy_eV_per_atom": -0.822, "energy_above_hull_meV_per_atom": 0, "cohesive_energy_eV_per_atom": 2.87, "band_gap_eV": 1.41, "gap_is_direct": true, "least_direct_gap_eV": 1.41, "density_g_per_cm3": 3.89, "volume_Å3_per_atom": 42.18, "magnetic_order": "none", "formation_energy_with_spin_orbit_eV_per_atom": -0.822, "band_gap_with_spin_orbit_eV": 1.39, "least_direct_gap_with_spin_orbit_eV": 1.39, "dimensions_of_bonding": 3, "is_polar": false, "nearest_neighbours_Å": {"Sc–Sb": 2.9, "K–Sb": 3.46, "Cs–Sb": 3.89}, "neighbours": {"Cs": "6 Sb (4 at 3.89 to 4.04 and 2 at 4.54 to 4.68 Å), 2 K at 4.02 Å, 2 Sc at 4.16 Å and 4 Cs (2 at 4.45 and 2 at 4.67 Å)", "K": "4 Sb at 3.46 Å, 2 K at 3.72 Å, 2 Sc at 4.00 Å and 4 Cs at 4.02 Å", "Sc": "4 Sb at 2.90 Å, 2 Sc at 3.72 Å, 2 K at 4.00 Å and 4 Cs at 4.16 Å", "Sb": "2 Sc at 2.90 Å (80° apart), 2 K at 3.46 Å, 6 Cs (4 at 3.89 to 4.04 and 2 at 4.54 to 4.68 Å) and 1 Sb at 4.44 Å"}, "lowest_mixture_of_other_formulas": [{"formula": "Cs3ScSb2", "space_group": "Ibam", "share_of_atoms": 0.667, "formation_energy_eV_per_atom": -0.788, "structure_is_by_analogy": true}, {"formula": "K3ScSb2", "space_group": "Ibam", "share_of_atoms": 0.333, "formation_energy_eV_per_atom": -0.77, "structure_is_from": "Alexandria"}], "energy_above_that_mixture_meV_per_atom": -40}, "structure": {"cell": {"a": 7.991, "b": 17.028, "c": 7.439}, "sites": [["Cs", "8j", 0.232, 0.1788, 0], ["K", "4a", 0, 0, 0.25], ["Sc", "4b", 0.5, 0, 0.25], ["Sb", "8j", 0.1934, 0.4064, 0]], "relaxed_in": "r²SCAN+rVV10", "before_relaxation": {"source": "a guess, made by putting other elements into another crystal's structure, and relaxing or resizing it with learned potentials", "space_group": "Ibam", "cell": {"a": 8.123, "b": 17.085, "c": 7.456}, "sites": [["Cs", "8j", 0.2458, 0.1788, 0], ["K", "4a", 0, 0, 0.25], ["Sc", "4b", 0.5, 0, 0.25], ["Sb", "8j", 0.196, 0.4075, 0]]}}, "notes_on_the_results": {"notes": ["No moments survive from a start with parallel spins.", "The band gap is direct, at Γ. The valence bands are as high at a point near k = (0, 0.5, 0), to within 0.01 eV. Here k is in the reciprocal axes of the conventional cell."], "on_the_method": {"known_error": "On compounds with a large volume per atom in our tests, it missed measured formation enthalpies by 0.06 eV per atom and volumes by 1.7% on average. Its competing phases and elements may have used any of our builds. Put on one zero, their energies agreed within 0.13 meV per atom in nine of ten, but about one magnetic run in fifty ended in another state."}}, "run_times": {"relaxation_and_ground_state": ["The learned potential PET-MAD, first guess at the structure, which DFT may not use (12 atoms): 19 s on 4 vCPUs (Intel Xeon).", "r²SCAN+rVV10 single point, 2 runs (12 atoms): 18 s (16 k-points) and 32 s (3×3×3 k-mesh, spin-polarised) on 4 vCPUs (Intel Xeon).", "r²SCAN+rVV10 relaxation, 2 runs (12 atoms): 7 s (3×3×3 k-mesh, 6 steps) and 8 s (75 k-points, 2 steps) on 16 vCPUs (AMD EPYC).", "r²SCAN+rVV10 single point with band energies, 2 runs (12 atoms, 3×3×3 k-mesh): 8 s (bands at 22 k-points) and 23 s (bands at 46 k-points) on 16 vCPUs (Intel Xeon).", "r²SCAN+rVV10+SOC single point with band energies (12 atoms, 16 k-points, bands at 10 k-points): 9 s on 16 vCPUs (AMD EPYC).", "Together these used 19 vCPU-minutes."]}}